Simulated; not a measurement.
{"material": "amorphous Si₀.₈Sn₀.₂O₂ on 4H-SiC", "family": "amorphous insulators on GaN and silicon carbide", "design": {"channel": "4H-SiC", "host": "Si", "guest": "Sn", "share": 0.2, "nitrogen": 0}, "what": "one periodic stack of amorphous Si₀.₈Sn₀.₂O₂ and 4H-SiC(0001), with two interfaces", "formula": "Sn7C120H24O82Si148", "method": "Quenched from the melt with the learned potential PET-MAD, and partly relaxed in r²SCAN with the channel's inner planes held. The barriers use this stack's line-up, HSE06 edges for the channel, and dielectric-dependent PBE0 edges for the vibrating glass. The channel is two mirrored halves, whose backs are capped with hydrogen and face each other across a gap.", "check_against_measurements": {"summary": "Barriers for holes were compared with 18 photoemission values from three groups, mostly of simple oxides on GaN. A change of insulator within one group's values was 0.63 eV off, against 1.03 eV for predicting no change, but among the metal oxides alone it was hardly better than predicting no change. Barriers for electrons failed the same check (1.6 eV off, no better than no change), and oxynitrides, the interface's own dipole and the other properties are unchecked.", "properties": {"barrier for holes": {"bar": "missed, with an error in a change of 0.63 eV, where 0.5 was allowed and predicting no change gives 1.03", "least_change_taken_as_resolved": "0.65 eV"}}, "failed": {"barrier for electrons": "an error in a change of 1.63 eV, against a bar of 0.50 and 1.60 for predicting no change"}}, "known_limit": "Against 12 measured cases on GaN and SiC, ten of this method's conduction edges were within about 0.8 eV, as often high as low. MgO's was about 3 eV too low, and that of an oxide of Al and Ti 1.5 eV too high. So a change in the barrier for electrons between insulators was no better than predicting none.", "caveats": ["By our own rule, a cell is partly crystallised if its cations' strongest Bragg peak is over half a perfect crystal's. Glassy ones have 0.15 to 0.4 of it, and some lie between.", "The hybrid's gaps of these glasses can miss those of real films by about 2 eV either way. Silica's is 9.9 eV against a measured 8.9 (Afanas'ev and Stesmans, 2000), and MgO's barriers on GaN are 2.3 eV for holes and 0.1 for electrons, against a measured 1.2 and 2.8 (Supardan and colleagues, 2019)."], "against_photoemission": "This very pair wasn't compared. In the check's SiO₂ on 4H-SiC, the insulator's conduction edge over the channel's valence edge is 0.13 eV above one group's measured value, and the barrier for holes is 0.88 eV above one group's measured value. This design may miss by another amount.", "quench_ps": 13.8, "partly_crystallised": false, "strongest_bragg_peak_of_the_cations": 0.188, "barriers_ev": {"electrons": 1.344, "holes": 2.857}, "r2scan_gap_at_one_k_point_ev": 0.055, "largest_force_left_ev_angstrom": 0.118, "structure_from_learned_potential": {"lattice_angstrom": [[9.228, 5.328, 0.0], [-9.228, 5.328, 0.0], [0.0, 0.0, 45.388]], "sites_fractional": [["Si", 0.0118, 0.5156, 0.606], ["Si", 0.17, 0.8385, 0.6045], ["Si", 0.0042, 0.0093, 0.6026], ["Si", 0.1668, 0.3393, 0.6048], ["Si", 0.3326, 0.6745, 0.6039], ["Si", 0.3438, 0.1853, 0.6069], ["Si", 0.5056, 0.5154, 0.6062], ["Si", 0.6702, 0.8407, 0.6036], ["Si", 0.5088, 0.0139, 0.6045], ["Si", 0.6739, 0.3373, 0.6055], ["Si", 0.8392, 0.6747, 0.6042], ["Si", 0.8376, 0.1747, 0.6029], ["C", 0.1714, 0.6762, 0.5882], ["C", 0.3375, 0.0114, 0.5919], ["C", 0.1737, 0.1758, 0.5902], ["C", 0.3351, 0.5057, 0.5911], ["C", 0.5027, 0.8408, 0.5904], ["C", 0.5086, 0.3467, 0.5915], ["C", 0.6714, 0.6742, 0.5899], ["C", 0.8357, 0.0062, 0.589], ["C", 0.6735, 0.1745, 0.5886], ["C", 0.839, 0.5069, 0.5912], ["C", 0.0045, 0.8415, 0.59], ["C", 0.0038, 0.3426, 0.59], ["Si", 0.1672, 0.6679, 0.5481], ["Si", 0.3339, 0.0024, 0.5496], ["Si", 0.1686, 0.1684, 0.5488], ["Si", 0.3333, 0.5004, 0.5491], ["Si", 0.5001, 0.8347, 0.5489], ["Si", 0.5016, 0.3359, 0.5495], ["Si", 0.6671, 0.6671, 0.5487], ["Si", 0.8331, 0.0007, 0.5481], ["Si", 0.6679, 0.168, 0.5481], ["Si", 0.8343, 0.5007, 0.5494], ["Si", 0.0008, 0.8344, 0.5486], ["Si", 0.0006, 0.3355, 0.5488], ["C", 0.1667, 0.5, 0.5345], ["C", 0.3333, 0.8333, 0.5345], ["C", 0.1667, 1.0, 0.5345], ["C", 0.3333, 0.3333, 0.5345], ["C", 0.5, 0.6667, 0.5345], ["C", 0.5, 0.1667, 0.5345], ["C", 0.6667, 0.5, 0.5345], ["C", 0.8333, 0.8333, 0.5345], ["C", 0.6667, 1.0, 0.5345], ["C", 0.8333, 0.3333, 0.5345], ["C", 0.0, 0.6667, 0.5345], ["C", 0.0, 0.1667, 0.5345], ["Si", 0.1667, 0.5, 0.4928], ["Si", 0.3333, 0.8333, 0.4928], ["Si", 0.1667, 1.0, 0.4928], ["Si", 0.3333, 0.3333, 0.4928], ["Si", 0.5, 0.6667, 0.4928], ["Si", 0.5, 0.1667, 0.4928], ["Si", 0.6667, 0.5, 0.4928], ["Si", 0.8333, 0.8333, 0.4928], ["Si", 0.6667, 1.0, 0.4928], ["Si", 0.8333, 0.3333, 0.4928], ["Si", 0.0, 0.6667, 0.4928], ["Si", 0.0, 0.1667, 0.4928], ["C", 0.1667, 0.6667, 0.4789], ["C", 0.3333, 0.0, 0.4789], ["C", 0.1667, 0.1667, 0.4789], ["C", 0.3333, 0.5, 0.4789], ["C", 0.5, 0.8333, 0.4789], ["C", 0.5, 0.3333, 0.4789], ["C", 0.6667, 0.6667, 0.4789], ["C", 0.8333, 0.0, 0.4789], ["C", 0.6667, 0.1667, 0.4789], ["C", 0.8333, 0.5, 0.4789], ["C", 0.0, 0.8333, 0.4789], ["C", 0.0, 0.3333, 0.4789], ["Si", 0.1667, 0.6667, 0.4373], ["Si", 0.3333, 0.0, 0.4373], ["Si", 0.1667, 0.1667, 0.4373], ["Si", 0.3333, 0.5, 0.4373], ["Si", 0.5, 0.8333, 0.4373], ["Si", 0.5, 0.3333, 0.4373], ["Si", 0.6667, 0.6667, 0.4373], ["Si", 0.8333, 0.0, 0.4373], ["Si", 0.6667, 0.1667, 0.4373], ["Si", 0.8333, 0.5, 0.4373], ["Si", 0.0, 0.8333, 0.4373], ["Si", 0.0, 0.3333, 0.4373], ["C", 1.0, 0.5, 0.4236], ["C", 0.1667, 0.8333, 0.4236], ["C", 0.0, 0.0, 0.4236], ["C", 0.1667, 0.3333, 0.4236], ["C", 0.3333, 0.6667, 0.4236], ["C", 0.3333, 0.1667, 0.4236], ["C", 0.5, 0.5, 0.4236], ["C", 0.6667, 0.8333, 0.4236], ["C", 0.5, 1.0, 0.4236], ["C", 0.6667, 0.3333, 0.4236], ["C", 0.8333, 0.6667, 0.4236], ["C", 0.8333, 0.1667, 0.4236], ["Si", 1.0, 0.5, 0.3819], ["Si", 0.1667, 0.8333, 0.3819], ["Si", 0.0, 0.0, 0.3819], ["Si", 0.1667, 0.3333, 0.3819], ["Si", 0.3333, 0.6667, 0.3819], ["Si", 0.3333, 0.1667, 0.3819], ["Si", 0.5, 0.5, 0.3819], ["Si", 0.6667, 0.8333, 0.3819], ["Si", 0.5, 1.0, 0.3819], ["Si", 0.6667, 0.3333, 0.3819], ["Si", 0.8333, 0.6667, 0.3819], ["Si", 0.8333, 0.1667, 0.3819], ["C", 0.1667, 0.6667, 0.368], ["C", 0.3333, 0.0, 0.368], ["C", 0.1667, 0.1667, 0.368], ["C", 0.3333, 0.5, 0.368], ["C", 0.5, 0.8333, 0.368], ["C", 0.5, 0.3333, 0.368], ["C", 0.6667, 0.6667, 0.368], ["C", 0.8333, 0.0, 0.368], ["C", 0.6667, 0.1667, 0.368], ["C", 0.8333, 0.5, 0.368], ["C", 0.0, 0.8333, 0.368], ["C", 0.0, 0.3333, 0.368], ["H", 0.1667, 0.6667, 0.3444], ["H", 0.3333, 0.0, 0.3444], ["H", 0.1667, 0.1667, 0.3444], ["H", 0.3333, 0.5, 0.3444], ["H", 0.5, 0.8333, 0.3444], ["H", 0.5, 0.3333, 0.3444], ["H", 0.6667, 0.6667, 0.3444], ["H", 0.8333, 0.0, 0.3444], ["H", 0.6667, 0.1667, 0.3444], ["H", 0.8333, 0.5, 0.3444], ["H", 0.0, 0.8333, 0.3444], ["H", 0.0, 0.3333, 0.3444], ["Si", 0.9974, 0.4945, 1.0], ["Si", 0.1631, 0.8331, 0.9993], ["Si", 0.0012, 0.9983, 0.9996], ["Si", 0.165, 0.331, 0.001], ["Si", 0.3314, 0.667, 1.0], ["Si", 0.3363, 0.163, 0.9996], ["Si", 0.4977, 0.4969, 0.9999], ["Si", 0.6672, 0.8377, 0.9992], ["Si", 0.4968, 0.9964, 0.0028], ["Si", 0.6583, 0.3248, 0.999], ["Si", 0.8319, 0.663, 0.998], ["Si", 0.8332, 0.1647, 0.0026], ["C", 0.1631, 0.6647, 0.0131], ["C", 0.3301, 0.9967, 0.0151], ["C", 0.1696, 0.1659, 0.0133], ["C", 0.3318, 0.4996, 0.0136], ["C", 0.4985, 0.8305, 0.0145], ["C", 0.4981, 0.3316, 0.0143], ["C", 0.666, 0.667, 0.0122], ["C", 0.8347, 0.9992, 0.0143], ["C", 0.6662, 0.1646, 0.0149], ["C", 0.8291, 0.4947, 0.0123], ["C", 0.9961, 0.8295, 0.0138], ["C", 0.9993, 0.3314, 0.0155], ["Si", 0.1659, 0.6665, 0.055], ["Si", 0.3322, 0.9994, 0.0558], ["Si", 0.1676, 0.1664, 0.0551], ["Si", 0.3332, 0.5, 0.0553], ["Si", 0.4997, 0.8325, 0.0557], ["Si", 0.4996, 0.3329, 0.0554], ["Si", 0.667, 0.667, 0.0546], ["Si", 0.8336, 0.9995, 0.0556], ["Si", 0.6668, 0.1669, 0.056], ["Si", 0.8323, 0.4991, 0.0546], ["Si", 0.999, 0.8323, 0.0551], ["Si", 0.9999, 0.3332, 0.0562], ["C", 0.1667, 0.5, 0.0692], ["C", 0.3333, 0.8333, 0.0692], ["C", 0.1667, 1.0, 0.0692], ["C", 0.3333, 0.3333, 0.0692], ["C", 0.5, 0.6667, 0.0692], ["C", 0.5, 0.1667, 0.0692], ["C", 0.6667, 0.5, 0.0692], ["C", 0.8333, 0.8333, 0.0692], ["C", 0.6667, 1.0, 0.0692], ["C", 0.8333, 0.3333, 0.0692], ["C", 0.0, 0.6667, 0.0692], ["C", 0.0, 0.1667, 0.0692], ["Si", 0.1667, 0.5, 0.1109], ["Si", 0.3333, 0.8333, 0.1109], ["Si", 0.1667, 1.0, 0.1109], ["Si", 0.3333, 0.3333, 0.1109], ["Si", 0.5, 0.6667, 0.1109], ["Si", 0.5, 0.1667, 0.1109], ["Si", 0.6667, 0.5, 0.1109], ["Si", 0.8333, 0.8333, 0.1109], ["Si", 0.6667, 1.0, 0.1109], ["Si", 0.8333, 0.3333, 0.1109], ["Si", 0.0, 0.6667, 0.1109], ["Si", 0.0, 0.1667, 0.1109], ["C", 0.1667, 0.6667, 0.1248], ["C", 0.3333, 0.0, 0.1248], ["C", 0.1667, 0.1667, 0.1248], ["C", 0.3333, 0.5, 0.1248], ["C", 0.5, 0.8333, 0.1248], ["C", 0.5, 0.3333, 0.1248], ["C", 0.6667, 0.6667, 0.1248], ["C", 0.8333, 0.0, 0.1248], ["C", 0.6667, 0.1667, 0.1248], ["C", 0.8333, 0.5, 0.1248], ["C", 0.0, 0.8333, 0.1248], ["C", 0.0, 0.3333, 0.1248], ["Si", 0.1667, 0.6667, 0.1664], ["Si", 0.3333, 0.0, 0.1664], ["Si", 0.1667, 0.1667, 0.1664], ["Si", 0.3333, 0.5, 0.1664], ["Si", 0.5, 0.8333, 0.1664], ["Si", 0.5, 0.3333, 0.1664], ["Si", 0.6667, 0.6667, 0.1664], ["Si", 0.8333, 0.0, 0.1664], ["Si", 0.6667, 0.1667, 0.1664], ["Si", 0.8333, 0.5, 0.1664], ["Si", 0.0, 0.8333, 0.1664], ["Si", 0.0, 0.3333, 0.1664], ["C", 1.0, 0.5, 0.1802], ["C", 0.1667, 0.8333, 0.1802], ["C", 0.0, 0.0, 0.1802], ["C", 0.1667, 0.3333, 0.1802], ["C", 0.3333, 0.6667, 0.1802], ["C", 0.3333, 0.1667, 0.1802], ["C", 0.5, 0.5, 0.1802], ["C", 0.6667, 0.8333, 0.1802], ["C", 0.5, 1.0, 0.1802], ["C", 0.6667, 0.3333, 0.1802], ["C", 0.8333, 0.6667, 0.1802], ["C", 0.8333, 0.1667, 0.1802], ["Si", 1.0, 0.5, 0.2219], ["Si", 0.1667, 0.8333, 0.2219], ["Si", 0.0, 0.0, 0.2219], ["Si", 0.1667, 0.3333, 0.2219], ["Si", 0.3333, 0.6667, 0.2219], ["Si", 0.3333, 0.1667, 0.2219], ["Si", 0.5, 0.5, 0.2219], ["Si", 0.6667, 0.8333, 0.2219], ["Si", 0.5, 1.0, 0.2219], ["Si", 0.6667, 0.3333, 0.2219], ["Si", 0.8333, 0.6667, 0.2219], ["Si", 0.8333, 0.1667, 0.2219], ["C", 0.1667, 0.6667, 0.2358], ["C", 0.3333, 0.0, 0.2358], ["C", 0.1667, 0.1667, 0.2358], ["C", 0.3333, 0.5, 0.2358], ["C", 0.5, 0.8333, 0.2358], ["C", 0.5, 0.3333, 0.2358], ["C", 0.6667, 0.6667, 0.2358], ["C", 0.8333, 0.0, 0.2358], ["C", 0.6667, 0.1667, 0.2358], ["C", 0.8333, 0.5, 0.2358], ["C", 0.0, 0.8333, 0.2358], ["C", 0.0, 0.3333, 0.2358], ["H", 0.1667, 0.6667, 0.2594], ["H", 0.3333, 0.0, 0.2594], ["H", 0.1667, 0.1667, 0.2594], ["H", 0.3333, 0.5, 0.2594], ["H", 0.5, 0.8333, 0.2594], ["H", 0.5, 0.3333, 0.2594], ["H", 0.6667, 0.6667, 0.2594], ["H", 0.8333, 0.0, 0.2594], ["H", 0.6667, 0.1667, 0.2594], ["H", 0.8333, 0.5, 0.2594], ["H", 0.0, 0.8333, 0.2594], ["H", 0.0, 0.3333, 0.2594], ["Sn", 0.1253, 0.3369, 0.7857], ["O", 0.814, 0.5357, 0.8503], ["O", 0.7097, 0.7943, 0.7881], ["O", 0.4954, 0.7404, 0.6861], ["Si", 0.4617, 0.379, 0.7959], ["Si", 0.2933, 0.4863, 0.8546], ["O", 0.6014, 0.3352, 0.8774], ["O", 0.4988, 0.0042, 0.9673], ["Sn", 0.9121, 0.8473, 0.8096], ["O", 0.5073, 0.5514, 0.6416], ["O", 0.7878, 0.9549, 0.9034], ["O", 0.7101, 0.9078, 0.7377], ["O", 0.447, 0.3772, 0.7002], ["O", 0.6151, 0.0178, 0.7782], ["Si", 0.3766, 0.8944, 0.9017], ["O", 0.3813, 0.4013, 0.8631], ["O", 0.9973, 0.1405, 0.6876], ["O", 0.1365, 0.6191, 0.6906], ["O", 0.1597, 0.817, 0.6397], ["Si", 0.4976, 0.1339, 0.9462], ["O", 0.9804, 0.291, 0.9174], ["O", 0.9947, 0.4647, 0.9641], ["O", 0.7429, 0.1892, 0.7389], ["O", 0.1174, 0.08, 0.9034], ["O", 0.9469, 0.7988, 0.9139], ["O", 0.5821, 0.6026, 0.7401], ["O", 0.07, 0.0175, 0.7325], ["Si", 0.857, 0.7179, 0.6743], ["O", 0.5344, 0.0469, 0.6386], ["Si", 0.2652, 0.0949, 0.8324], ["Si", 0.8175, 0.6468, 0.9261], ["O", 0.3852, 0.5612, 0.9203], ["O", 0.2321, 0.1198, 0.6887], ["O", 0.1425, 0.329, 0.9651], ["Sn", 0.1251, 0.961, 0.9349], ["O", 0.9799, 0.1867, 0.8636], ["O", 0.9998, 0.0313, 0.6378], ["Si", 0.999, 0.3238, 0.9511], ["O", 0.0843, 0.9963, 0.8386], ["O", 0.3365, 0.1472, 0.8651], ["O", 0.6213, 0.1144, 0.8348], ["O", 0.4865, 0.484, 0.9646], ["O", 0.7748, 0.2978, 0.6865], ["O", 0.6981, 0.6869, 0.6833], ["Si", 0.0665, 0.0389, 0.6973], ["Si", 0.5815, 0.6995, 0.6626], ["O", 0.87, 0.352, 0.8742], ["O", 0.0462, 0.5466, 0.6403], ["Si", 0.5388, 0.4338, 0.7311], ["O", 0.6676, 0.8339, 0.6393], ["O", 0.6534, 0.6142, 0.9193], ["O", 0.3507, 0.1458, 0.9636], ["O", 0.8313, 0.6489, 0.9624], ["O", 0.4606, 0.8381, 0.8173], ["O", 0.8525, 0.6446, 0.8002], ["Si", 0.4801, 0.8855, 0.692], ["O", 0.479, 0.918, 0.7278], ["Sn", 0.6972, 0.0073, 0.933], ["Sn", 0.5597, 0.7278, 0.8225], ["Si", 0.0275, 0.8636, 0.7478], ["O", 0.8534, 0.1717, 0.6393], ["Sn", 0.948, 0.9969, 0.8761], ["O", 0.2001, 0.4352, 0.8249], ["O", 0.4423, 0.3489, 0.7607], ["O", 0.0862, 0.7615, 0.7344], ["O", 0.853, 0.7667, 0.7455], ["O", 0.6765, 0.3153, 0.6403], ["O", 0.0715, 0.9148, 0.7819], ["O", 0.3339, 0.9987, 0.8205], ["O", 0.3158, 0.236, 0.8106], ["Si", 0.7035, 0.7636, 0.7507], ["Si", 0.0193, 0.6176, 0.7126], ["O", 0.6319, 0.0316, 0.6837], ["Sn", 0.7596, 0.1792, 0.8014], ["Si", 0.7778, 0.3367, 0.7203], ["Si", 0.4614, 0.9717, 0.8337], ["O", 0.8471, 0.6853, 0.6394], ["O", 0.6686, 0.3961, 0.7311], ["Si", 0.6338, 0.1746, 0.6658], ["O", 0.6215, 0.1391, 0.9222], ["O", 0.2463, 0.728, 0.911], ["Si", 0.355, 0.6878, 0.9293], ["O", 0.3195, 0.6756, 0.6392], ["O", 0.3314, 0.852, 0.6774], ["O", 0.1578, 0.8373, 0.9639], ["O", 0.4143, 0.9297, 0.8685], ["O", 0.6058, 0.3857, 0.8097], ["O", 0.3525, 0.0126, 0.9211], ["O", 0.1679, 0.458, 0.8793], ["Si", 0.2016, 0.7049, 0.6588], ["O", 0.4291, 0.3372, 0.9149], ["O", 0.976, 0.8788, 0.684], ["Si", 0.0027, 0.3248, 0.8816], ["Si", 0.49, 0.4974, 0.929], ["O", 0.8501, 0.177, 0.9655], ["Si", 0.3911, 0.2334, 0.6779], ["Si", 0.995, 0.1697, 0.6528], ["O", 0.3294, 0.6754, 0.9644], ["Si", 0.437, 0.3054, 0.8793], ["O", 0.4296, 0.6515, 0.8574], ["O", 0.8894, 0.6117, 0.693], ["O", 0.0088, 0.0031, 0.9644], ["O", 0.6229, 0.2905, 0.9641], ["O", 0.5003, 0.1765, 0.684], ["O", 0.4726, 0.5321, 0.804], ["Si", 0.7767, 0.4316, 0.8787], ["O", 0.9339, 0.1638, 0.8], ["O", 0.363, 0.231, 0.6418], ["O", 0.6698, 0.8597, 0.964], ["O", 0.9387, 0.4657, 0.7311], ["Si", 0.7808, 0.4891, 0.8154], ["O", 0.4917, 0.8512, 0.9191], ["O", 0.8276, 0.5161, 0.9102], ["Si", 0.6366, 0.0116, 0.7429], ["O", 0.1395, 0.315, 0.6406], ["O", 0.7935, 0.8492, 0.844], ["O", 0.8497, 0.3914, 0.8045]]}, "structure_after_r2scan": {"lattice_angstrom": [[9.228, 5.328, 0.0], [-9.228, 5.328, 0.0], [0.0, 0.0, 45.388]], "sites_fractional": [["Si", 0.0104, 0.5127, 0.6054], ["Si", 0.1688, 0.8364, 0.6043], ["Si", 0.003, 0.0069, 0.6024], ["Si", 0.1656, 0.3369, 0.6048], ["Si", 0.3321, 0.6729, 0.6036], ["Si", 0.3422, 0.1828, 0.6069], ["Si", 0.5038, 0.5129, 0.606], ["Si", 0.6693, 0.8383, 0.6037], ["Si", 0.5069, 0.0113, 0.6035], ["Si", 0.6721, 0.335, 0.6052], ["Si", 0.8378, 0.6725, 0.6041], ["Si", 0.8367, 0.1718, 0.6028], ["C", 0.1696, 0.6732, 0.588], ["C", 0.3343, 0.0084, 0.5916], ["C", 0.1721, 0.173, 0.5901], ["C", 0.3329, 0.5029, 0.5911], ["C", 0.5012, 0.8379, 0.5902], ["C", 0.5065, 0.3438, 0.5915], ["C", 0.6695, 0.6713, 0.5898], ["C", 0.8337, 0.003, 0.589], ["C", 0.6719, 0.1715, 0.5885], ["C", 0.8366, 0.5037, 0.5912], ["C", 0.0028, 0.8388, 0.5902], ["C", 0.0019, 0.3396, 0.5899], ["Si", 0.1674, 0.6679, 0.5479], ["Si", 0.3337, 0.002, 0.5493], ["Si", 0.1689, 0.1685, 0.5487], ["Si", 0.3332, 0.5002, 0.5491], ["Si", 0.5004, 0.8347, 0.5486], ["Si", 0.5017, 0.336, 0.5495], ["Si", 0.6674, 0.6673, 0.5486], ["Si", 0.8331, 0.0004, 0.5481], ["Si", 0.6684, 0.168, 0.548], ["Si", 0.8344, 0.5005, 0.5492], ["Si", 0.001, 0.8345, 0.5486], ["Si", 0.0008, 0.3354, 0.5486], ["C", 0.1667, 0.5, 0.5345], ["C", 0.3333, 0.8333, 0.5345], ["C", 0.1667, 1.0, 0.5345], ["C", 0.3333, 0.3333, 0.5345], ["C", 0.5, 0.6667, 0.5345], ["C", 0.5, 0.1667, 0.5345], ["C", 0.6667, 0.5, 0.5345], ["C", 0.8333, 0.8333, 0.5345], ["C", 0.6667, 1.0, 0.5345], ["C", 0.8333, 0.3333, 0.5345], ["C", 0.0, 0.6667, 0.5345], ["C", 0.0, 0.1667, 0.5345], ["Si", 0.1667, 0.5, 0.4928], ["Si", 0.3333, 0.8333, 0.4928], ["Si", 0.1667, 1.0, 0.4928], ["Si", 0.3333, 0.3333, 0.4928], ["Si", 0.5, 0.6667, 0.4928], ["Si", 0.5, 0.1667, 0.4928], ["Si", 0.6667, 0.5, 0.4928], ["Si", 0.8333, 0.8333, 0.4928], ["Si", 0.6667, 1.0, 0.4928], ["Si", 0.8333, 0.3333, 0.4928], ["Si", 0.0, 0.6667, 0.4928], ["Si", 0.0, 0.1667, 0.4928], ["C", 0.1667, 0.6667, 0.4789], ["C", 0.3333, 0.0, 0.4789], ["C", 0.1667, 0.1667, 0.4789], ["C", 0.3333, 0.5, 0.4789], ["C", 0.5, 0.8333, 0.4789], ["C", 0.5, 0.3333, 0.4789], ["C", 0.6667, 0.6667, 0.4789], ["C", 0.8333, 0.0, 0.4789], ["C", 0.6667, 0.1667, 0.4789], ["C", 0.8333, 0.5, 0.4789], ["C", 0.0, 0.8333, 0.4789], ["C", 0.0, 0.3333, 0.4789], ["Si", 0.1667, 0.6667, 0.4373], ["Si", 0.3333, 0.0, 0.4373], ["Si", 0.1667, 0.1667, 0.4373], ["Si", 0.3333, 0.5, 0.4373], ["Si", 0.5, 0.8333, 0.4373], ["Si", 0.5, 0.3333, 0.4373], ["Si", 0.6667, 0.6667, 0.4373], ["Si", 0.8333, 0.0, 0.4373], ["Si", 0.6667, 0.1667, 0.4373], ["Si", 0.8333, 0.5, 0.4373], ["Si", 0.0, 0.8333, 0.4373], ["Si", 0.0, 0.3333, 0.4373], ["C", 1.0, 0.5, 0.4236], ["C", 0.1667, 0.8333, 0.4236], ["C", 0.0, 0.0, 0.4236], ["C", 0.1667, 0.3333, 0.4236], ["C", 0.3333, 0.6667, 0.4236], ["C", 0.3333, 0.1667, 0.4236], ["C", 0.5, 0.5, 0.4236], ["C", 0.6667, 0.8333, 0.4236], ["C", 0.5, 1.0, 0.4236], ["C", 0.6667, 0.3333, 0.4236], ["C", 0.8333, 0.6667, 0.4236], ["C", 0.8333, 0.1667, 0.4236], ["Si", 1.0, 0.5, 0.3819], ["Si", 0.1667, 0.8333, 0.3819], ["Si", 0.0, 0.0, 0.3819], ["Si", 0.1667, 0.3333, 0.3819], ["Si", 0.3333, 0.6667, 0.3819], ["Si", 0.3333, 0.1667, 0.3819], ["Si", 0.5, 0.5, 0.3819], ["Si", 0.6667, 0.8333, 0.3819], ["Si", 0.5, 1.0, 0.3819], ["Si", 0.6667, 0.3333, 0.3819], ["Si", 0.8333, 0.6667, 0.3819], ["Si", 0.8333, 0.1667, 0.3819], ["C", 0.1667, 0.6667, 0.368], ["C", 0.3333, 0.0, 0.368], ["C", 0.1667, 0.1667, 0.368], ["C", 0.3333, 0.5, 0.368], ["C", 0.5, 0.8333, 0.368], ["C", 0.5, 0.3333, 0.368], ["C", 0.6667, 0.6667, 0.368], ["C", 0.8333, 0.0, 0.368], ["C", 0.6667, 0.1667, 0.368], ["C", 0.8333, 0.5, 0.368], ["C", 0.0, 0.8333, 0.368], ["C", 0.0, 0.3333, 0.368], ["H", 0.1667, 0.6667, 0.3444], ["H", 0.3333, 0.0, 0.3444], ["H", 0.1667, 0.1667, 0.3444], ["H", 0.3333, 0.5, 0.3444], ["H", 0.5, 0.8333, 0.3444], ["H", 0.5, 0.3333, 0.3444], ["H", 0.6667, 0.6667, 0.3444], ["H", 0.8333, 0.0, 0.3444], ["H", 0.6667, 0.1667, 0.3444], ["H", 0.8333, 0.5, 0.3444], ["H", 0.0, 0.8333, 0.3444], ["H", 0.0, 0.3333, 0.3444], ["Si", 0.9952, 0.4905, 0.9995], ["Si", 0.1605, 0.8275, 0.9994], ["Si", 0.9983, 0.9943, 0.9995], ["Si", 0.1628, 0.3271, 0.001], ["Si", 0.3296, 0.6617, 0.0005], ["Si", 0.3333, 0.1583, 0.9995], ["Si", 0.4951, 0.4924, 1.0], ["Si", 0.6646, 0.8322, 0.9995], ["Si", 0.4948, 0.9917, 0.003], ["Si", 0.6556, 0.3203, 0.9988], ["Si", 0.8294, 0.6591, 0.9976], ["Si", 0.8302, 0.1603, 0.0029], ["C", 0.1613, 0.6603, 0.0129], ["C", 0.3281, 0.9926, 0.0148], ["C", 0.167, 0.1618, 0.013], ["C", 0.3299, 0.495, 0.0136], ["C", 0.4965, 0.8264, 0.0146], ["C", 0.4958, 0.3275, 0.014], ["C", 0.6639, 0.6623, 0.012], ["C", 0.8323, 0.9953, 0.0142], ["C", 0.6636, 0.1608, 0.0148], ["C", 0.8272, 0.4912, 0.0116], ["C", 0.9938, 0.8258, 0.0134], ["C", 0.997, 0.3278, 0.0153], ["Si", 0.1654, 0.6657, 0.055], ["Si", 0.3318, 0.9987, 0.0557], ["Si", 0.1674, 0.1659, 0.0551], ["Si", 0.3328, 0.4991, 0.0554], ["Si", 0.4994, 0.8319, 0.0558], ["Si", 0.4992, 0.3322, 0.0553], ["Si", 0.6667, 0.6663, 0.0546], ["Si", 0.8334, 0.9989, 0.0556], ["Si", 0.6665, 0.1664, 0.0559], ["Si", 0.832, 0.4984, 0.0545], ["Si", 0.9985, 0.8317, 0.0549], ["Si", 0.9996, 0.3327, 0.0561], ["C", 0.1667, 0.5, 0.0692], ["C", 0.3333, 0.8333, 0.0692], ["C", 0.1667, 1.0, 0.0692], ["C", 0.3333, 0.3333, 0.0692], ["C", 0.5, 0.6667, 0.0692], ["C", 0.5, 0.1667, 0.0692], ["C", 0.6667, 0.5, 0.0692], ["C", 0.8333, 0.8333, 0.0692], ["C", 0.6667, 1.0, 0.0692], ["C", 0.8333, 0.3333, 0.0692], ["C", 0.0, 0.6667, 0.0692], ["C", 0.0, 0.1667, 0.0692], ["Si", 0.1667, 0.5, 0.1109], ["Si", 0.3333, 0.8333, 0.1109], ["Si", 0.1667, 1.0, 0.1109], ["Si", 0.3333, 0.3333, 0.1109], ["Si", 0.5, 0.6667, 0.1109], ["Si", 0.5, 0.1667, 0.1109], ["Si", 0.6667, 0.5, 0.1109], ["Si", 0.8333, 0.8333, 0.1109], ["Si", 0.6667, 1.0, 0.1109], ["Si", 0.8333, 0.3333, 0.1109], ["Si", 0.0, 0.6667, 0.1109], ["Si", 0.0, 0.1667, 0.1109], ["C", 0.1667, 0.6667, 0.1248], ["C", 0.3333, 0.0, 0.1248], ["C", 0.1667, 0.1667, 0.1248], ["C", 0.3333, 0.5, 0.1248], ["C", 0.5, 0.8333, 0.1248], ["C", 0.5, 0.3333, 0.1248], ["C", 0.6667, 0.6667, 0.1248], ["C", 0.8333, 0.0, 0.1248], ["C", 0.6667, 0.1667, 0.1248], ["C", 0.8333, 0.5, 0.1248], ["C", 0.0, 0.8333, 0.1248], ["C", 0.0, 0.3333, 0.1248], ["Si", 0.1667, 0.6667, 0.1664], ["Si", 0.3333, 0.0, 0.1664], ["Si", 0.1667, 0.1667, 0.1664], ["Si", 0.3333, 0.5, 0.1664], ["Si", 0.5, 0.8333, 0.1664], ["Si", 0.5, 0.3333, 0.1664], ["Si", 0.6667, 0.6667, 0.1664], ["Si", 0.8333, 0.0, 0.1664], ["Si", 0.6667, 0.1667, 0.1664], ["Si", 0.8333, 0.5, 0.1664], ["Si", 0.0, 0.8333, 0.1664], ["Si", 0.0, 0.3333, 0.1664], ["C", 1.0, 0.5, 0.1802], ["C", 0.1667, 0.8333, 0.1802], ["C", 0.0, 0.0, 0.1802], ["C", 0.1667, 0.3333, 0.1802], ["C", 0.3333, 0.6667, 0.1802], ["C", 0.3333, 0.1667, 0.1802], ["C", 0.5, 0.5, 0.1802], ["C", 0.6667, 0.8333, 0.1802], ["C", 0.5, 1.0, 0.1802], ["C", 0.6667, 0.3333, 0.1802], ["C", 0.8333, 0.6667, 0.1802], ["C", 0.8333, 0.1667, 0.1802], ["Si", 1.0, 0.5, 0.2219], ["Si", 0.1667, 0.8333, 0.2219], ["Si", 0.0, 0.0, 0.2219], ["Si", 0.1667, 0.3333, 0.2219], ["Si", 0.3333, 0.6667, 0.2219], ["Si", 0.3333, 0.1667, 0.2219], ["Si", 0.5, 0.5, 0.2219], ["Si", 0.6667, 0.8333, 0.2219], ["Si", 0.5, 1.0, 0.2219], ["Si", 0.6667, 0.3333, 0.2219], ["Si", 0.8333, 0.6667, 0.2219], ["Si", 0.8333, 0.1667, 0.2219], ["C", 0.1667, 0.6667, 0.2358], ["C", 0.3333, 0.0, 0.2358], ["C", 0.1667, 0.1667, 0.2358], ["C", 0.3333, 0.5, 0.2358], ["C", 0.5, 0.8333, 0.2358], ["C", 0.5, 0.3333, 0.2358], ["C", 0.6667, 0.6667, 0.2358], ["C", 0.8333, 0.0, 0.2358], ["C", 0.6667, 0.1667, 0.2358], ["C", 0.8333, 0.5, 0.2358], ["C", 0.0, 0.8333, 0.2358], ["C", 0.0, 0.3333, 0.2358], ["H", 0.1667, 0.6667, 0.2594], ["H", 0.3333, 0.0, 0.2594], ["H", 0.1667, 0.1667, 0.2594], ["H", 0.3333, 0.5, 0.2594], ["H", 0.5, 0.8333, 0.2594], ["H", 0.5, 0.3333, 0.2594], ["H", 0.6667, 0.6667, 0.2594], ["H", 0.8333, 0.0, 0.2594], ["H", 0.6667, 0.1667, 0.2594], ["H", 0.8333, 0.5, 0.2594], ["H", 0.0, 0.8333, 0.2594], ["H", 0.0, 0.3333, 0.2594], ["Sn", 0.1178, 0.2772, 0.788], ["O", 0.8125, 0.5176, 0.8502], ["O", 0.7085, 0.7657, 0.7905], ["O", 0.4914, 0.7335, 0.6864], ["Si", 0.4651, 0.352, 0.7974], ["Si", 0.279, 0.4547, 0.8545], ["O", 0.5961, 0.3254, 0.8772], ["O", 0.4971, 0.9963, 0.9671], ["Sn", 0.9122, 0.8198, 0.8121], ["O", 0.5028, 0.5469, 0.6414], ["O", 0.7709, 0.9433, 0.9036], ["O", 0.6931, 0.8864, 0.7425], ["O", 0.4401, 0.3641, 0.7013], ["O", 0.6091, 0.0295, 0.7799], ["Si", 0.3634, 0.8717, 0.9028], ["O", 0.36, 0.3652, 0.8637], ["O", 0.9914, 0.1319, 0.6877], ["O", 0.1323, 0.6102, 0.6903], ["O", 0.1599, 0.812, 0.6395], ["Si", 0.4925, 0.1251, 0.9464], ["O", 0.9741, 0.2762, 0.9179], ["O", 0.9907, 0.4579, 0.9635], ["O", 0.7479, 0.1708, 0.7366], ["O", 0.1171, 0.0702, 0.9034], ["O", 0.937, 0.7942, 0.9125], ["O", 0.5764, 0.5832, 0.7413], ["O", 0.0627, 0.0042, 0.7324], ["Si", 0.851, 0.7085, 0.6743], ["O", 0.5236, 0.0416, 0.6378], ["Si", 0.2654, 0.0649, 0.8337], ["Si", 0.8112, 0.6386, 0.9257], ["O", 0.3762, 0.5428, 0.9195], ["O", 0.2232, 0.1087, 0.6877], ["O", 0.1385, 0.3225, 0.9649], ["Sn", 0.125, 0.9561, 0.9362], ["O", 0.9625, 0.157, 0.8645], ["O", 0.998, 0.0285, 0.6376], ["Si", 0.9935, 0.3151, 0.9515], ["O", 0.0852, 0.968, 0.8395], ["O", 0.3388, 0.1214, 0.866], ["O", 0.6167, 0.086, 0.8401], ["O", 0.483, 0.4755, 0.9645], ["O", 0.7668, 0.2834, 0.686], ["O", 0.6924, 0.6772, 0.6833], ["Si", 0.059, 0.0285, 0.6975], ["Si", 0.5778, 0.6931, 0.6628], ["O", 0.8558, 0.3279, 0.8748], ["O", 0.0446, 0.5426, 0.6399], ["Si", 0.5326, 0.4147, 0.7325], ["O", 0.6633, 0.8276, 0.6394], ["O", 0.6453, 0.5984, 0.9181], ["O", 0.3441, 0.1348, 0.9629], ["O", 0.8282, 0.6455, 0.9616], ["O", 0.4797, 0.8223, 0.818], ["O", 0.8623, 0.6214, 0.7997], ["Si", 0.4763, 0.8775, 0.6928], ["O", 0.4833, 0.9199, 0.7276], ["Sn", 0.6861, 0.9969, 0.9346], ["Sn", 0.5629, 0.6987, 0.8259], ["Si", 0.0185, 0.8497, 0.7479], ["O", 0.8513, 0.1674, 0.6391], ["Sn", 0.9356, 0.9695, 0.8799], ["O", 0.1912, 0.4013, 0.8239], ["O", 0.4386, 0.3269, 0.7619], ["O", 0.0786, 0.7491, 0.7339], ["O", 0.845, 0.7525, 0.7444], ["O", 0.6723, 0.3084, 0.6399], ["O", 0.0614, 0.8998, 0.7818], ["O", 0.3347, 0.9704, 0.8208], ["O", 0.3185, 0.2069, 0.8114], ["Si", 0.6955, 0.7429, 0.7534], ["Si", 0.0124, 0.6055, 0.7125], ["O", 0.623, 0.0191, 0.6804], ["Sn", 0.7592, 0.1527, 0.8083], ["Si", 0.773, 0.3188, 0.7205], ["Si", 0.4585, 0.9416, 0.8357], ["O", 0.8423, 0.6782, 0.6393], ["O", 0.6619, 0.3759, 0.7308], ["Si", 0.625, 0.1674, 0.665], ["O", 0.6114, 0.127, 0.9215], ["O", 0.2356, 0.705, 0.9121], ["Si", 0.3486, 0.6698, 0.93], ["O", 0.3184, 0.6739, 0.639], ["O", 0.3249, 0.8423, 0.6787], ["O", 0.152, 0.826, 0.9637], ["O", 0.3936, 0.8897, 0.8689], ["O", 0.6136, 0.3589, 0.8082], ["O", 0.3434, 0.9955, 0.9207], ["O", 0.1507, 0.4324, 0.8775], ["Si", 0.197, 0.6969, 0.6585], ["O", 0.4243, 0.3203, 0.9156], ["O", 0.9698, 0.8704, 0.6831], ["Si", 0.9875, 0.2983, 0.8821], ["Si", 0.4834, 0.4824, 0.9292], ["O", 0.8439, 0.1699, 0.9654], ["Si", 0.3836, 0.2241, 0.6783], ["Si", 0.9923, 0.165, 0.6531], ["O", 0.3281, 0.6616, 0.9648], ["Si", 0.4281, 0.2814, 0.8805], ["O", 0.415, 0.6195, 0.8573], ["O", 0.8853, 0.6005, 0.692], ["O", 0.0042, 0.9971, 0.9639], ["O", 0.6172, 0.2816, 0.9637], ["O", 0.4917, 0.1651, 0.6836], ["O", 0.4779, 0.504, 0.807], ["Si", 0.771, 0.4166, 0.8794], ["O", 0.918, 0.1144, 0.8019], ["O", 0.3607, 0.2271, 0.6419], ["O", 0.666, 0.8496, 0.964], ["O", 0.9341, 0.4514, 0.7298], ["Si", 0.7869, 0.4659, 0.8157], ["O", 0.4832, 0.8344, 0.9196], ["O", 0.827, 0.5102, 0.9097], ["Si", 0.6341, 0.0028, 0.7461], ["O", 0.136, 0.3107, 0.6406], ["O", 0.7887, 0.8168, 0.8464], ["O", 0.8565, 0.3655, 0.8068]]}, "definitions": "The barrier for holes is the channel's valence edge less the insulator's, and that for electrons is the insulator's conduction edge less the channel's. By our own rule, the glass's valence edge passes over one filled level for every 20 anions, which in oxides usually puts it 0.2 to 0.7 eV under the highest, and with nitrogen can put it further. Its conduction edge passes over up to as many empty levels that are spread over fewer than ten atoms.", "run_times": ["r²SCAN and HSE06 on the channel's crystal (8 atoms): 8 s on 16 vCPUs (Intel Xeon).", "melt, quench and vibrations of the glass with PET-MAD, 6 runs (120 atoms): 2,360 to 2,807 s each on 4 vCPUs (AMD EPYC).", "r²SCAN relaxation of the glass in the DFT code, 6 runs (120 atoms): 118 to 1,053 s each on 16 vCPUs (AMD EPYC, Intel Xeon).", "levels of the glass in the DFT code, once with HSE06 and twice with dielectric-dependent PBE0, 6 runs (120 atoms): 264 to 503 s each on 16 vCPUs (AMD EPYC, Intel Xeon).", "melt and quench of the insulator on the channel with PET-MAD, 10 runs (285 atoms): 731 to 1,757 s each on 16 vCPUs (AMD EPYC, Intel Xeon).", "r²SCAN relaxation of the stack in the DFT code, 10 runs (381 atoms): 177 to 493 s each on 16 vCPUs (AMD EPYC, Intel Xeon)."]}